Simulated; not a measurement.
{"series": "Rh(C2H5)(CO)2* → Rh(C2H4)(CO)2* + H*, on the clean faces of conductors", "what_changes": "the face", "about": "These values are gathered from the members' own records, and the series may have further members that aren't given here. A pair of members is compared in the methods that have both. The methods disagree on it if two put it in opposite orders, each by more than any stated margin, and it's otherwise too close to tell if one is within that margin. Signs are counted likewise. A percentage is null where the mean size is within the margin. Agreement between methods doesn't show that they're right.", "quantities": [{"quantity": "the reaction's energy, in eV", "methods_and_checks": ["Plane-wave PAW DFT. rev-vdW-DF2 made the structures and vibrations, from starts that learned potentials proposed, and r²SCAN+rVV10, optB88-vdW and RPBE are single points on those structures. optB88-vdW is close kin to rev-vdW-DF2, so their agreement shows little, and RPBE has no dispersion, so it binds large fragments too weakly. A star marks what is adsorbed. Each fragment is alone in its cell on a clean face, where a film that grows is crowded and rough. Energies are electronic, with no zero-point energy unless they say so. Against 9 binding energies of H, O and small molecules on Ru, Rh and Ir, derived from measurements, the mean absolute error was 0.33 eV (29% of the mean size) in rev-vdW-DF2, 0.49 (43%) in r²SCAN+rVV10, 0.33 (29%) in optB88-vdW and 0.29 (25%) in RPBE. In rev-vdW-DF2, all of them were too strong. RPBE's error is mostly that of NH₃ and two alkanes, which it binds too weakly or not at all. In rev-vdW-DF2, 7 differences between them of over 0.2 eV (0.61 on average) were 25% off, and 100% had the right sign. So rev-vdW-DF2 missed our pass mark (0.2 eV and 25%, with differences under 50% off and 85% right in sign). Trends between faces are barely tested. No measured case had a halogen, a precursor or a large ligand, or was on Mo or a compound. In all 26 whole reactions that were checked against tabulated enthalpies (of metal halides, carbonyls and RuO₄), all four methods put the way from the gaseous precursor to the film too far uphill, by a mean 1.6 to 1.9 eV a molecule (47% to 57% of the mean size). Their spread doesn't show this error, and how it's shared among the steps is unknown."], "members": [{"member": "Rh(111)", "note": "Rh(C2H5)(CO)2* has a ligand that touches its Rh only by another atom than the usual C, which is 2.68 Å away. Rh(C2H4)(CO)2* has a ligand that touches its Rh only by another atom than the usual C, which is 2.64 Å away.", "rev-vdW-DF2": -0.42, "r²SCAN+rVV10": -0.45, "optB88-vdW": -0.39, "RPBE": -0.38}, {"member": "RhAl(110)", "rev-vdW-DF2": -0.58, "r²SCAN+rVV10": -0.67, "optB88-vdW": -0.52, "RPBE": -0.44}], "agreement": {"margin": 0.05, "all methods but RPBE": {"on_each_member's_sign": {"agree": 2, "disagree": 0}, "on_each_pair's_order": {"agree": 1, "disagree": 0}}, "all methods": {"on_each_member's_sign": {"agree": 2, "disagree": 0}, "on_each_pair's_order": {"agree": 1, "disagree": 0}}, "r²SCAN+rVV10 against rev-vdW-DF2": {"on_each_member's_sign": {"agree": 2, "disagree": 0}, "on_each_pair's_order": {"agree": 1, "disagree": 0}, "mean_difference": -0.06, "mean_absolute_difference_as_percent_of_the_mean_size": 12.0, "mean_absolute_difference_in_changes_between_members_as_percent_of_their_mean_size": 37.5}, "optB88-vdW against rev-vdW-DF2": {"on_each_member's_sign": {"agree": 2, "disagree": 0}, "on_each_pair's_order": {"agree": 1, "disagree": 0}, "mean_difference": 0.045, "mean_absolute_difference_as_percent_of_the_mean_size": 9.0, "mean_absolute_difference_in_changes_between_members_as_percent_of_their_mean_size": 18.7}, "RPBE against rev-vdW-DF2": {"on_each_member's_sign": {"agree": 2, "disagree": 0}, "on_each_pair's_order": {"agree": 1, "disagree": 0}, "mean_difference": 0.09, "mean_absolute_difference_as_percent_of_the_mean_size": 18.0, "mean_absolute_difference_in_changes_between_members_as_percent_of_their_mean_size": 62.5}}}, {"quantity": "the barrier, as the rise from the reactants to the highest of them, the top and the products, in eV", "methods_and_checks": ["Plane-wave PAW DFT. rev-vdW-DF2 made the structures and vibrations, from starts that learned potentials proposed, and r²SCAN+rVV10, optB88-vdW and RPBE are single points on those structures. optB88-vdW is close kin to rev-vdW-DF2, so their agreement shows little, and RPBE has no dispersion, so it binds large fragments too weakly. A star marks what is adsorbed. Each fragment is alone in its cell on a clean face, where a film that grows is crowded and rough. Energies are electronic, with no zero-point energy unless they say so. Against 15 barriers of small molecules on Ru, Rh, Ir and NiAl, derived from measurements (three are those of functionals that match molecular beams, one of them RPBE), the mean absolute error was 0.41 eV (46% of the mean size) in rev-vdW-DF2, 0.50 (55%) in r²SCAN+rVV10, 0.35 (39%) in optB88-vdW and 0.16 (18%) in RPBE. On average rev-vdW-DF2 put the 7 from the gas 0.56 eV (77%) too low, the 5 splittings on the surface 0.29 eV (31%) too low and the 3 recombinations 0.28 eV (22%) too high. In rev-vdW-DF2, 29 differences between them of over 0.2 eV (0.87 on average) were 58% off, and 86% had the right sign. So rev-vdW-DF2 missed our pass mark (0.2 eV and 25%, with differences under 50% off and 85% right in sign). RPBE met it. Trends between faces are barely tested. No measured case had a halogen, a precursor or a large ligand, or was on Mo or a silicide. In all 26 whole reactions that were checked against tabulated enthalpies (of metal halides, carbonyls and RuO₄), all four methods put the way from the gaseous precursor to the film too far uphill, by a mean 1.6 to 1.9 eV a molecule (47% to 57% of the mean size). Their spread doesn't show this error, and how it's shared among the steps is unknown."], "members": [{"member": "Rh(111)", "note": "Further bonds part past its top. Rh(C2H5)(CO)2* has a ligand that touches its Rh only by another atom than the usual C, which is 2.68 Å away. Rh(C2H4)(CO)2* has a ligand that touches its Rh only by another atom than the usual C, which is 2.64 Å away.", "rev-vdW-DF2": 0.4, "r²SCAN+rVV10": 0.46, "optB88-vdW": 0.37, "RPBE": 0.3}, {"member": "RhAl(110)", "rev-vdW-DF2": 0.38, "r²SCAN+rVV10": 0.33, "optB88-vdW": 0.47, "RPBE": 0.47}], "agreement": {"margin": 0.05, "all methods but RPBE": {"on_each_member's_sign": {"agree": 2, "disagree": 0}, "on_each_pair's_order": {"agree": 0, "disagree": 1}}, "all methods": {"on_each_member's_sign": {"agree": 2, "disagree": 0}, "on_each_pair's_order": {"agree": 0, "disagree": 1}}, "r²SCAN+rVV10 against rev-vdW-DF2": {"on_each_member's_sign": {"agree": 2, "disagree": 0}, "on_each_pair's_order": {"agree": 0, "disagree": 0, "too_close_to_tell": 1}, "mean_difference": 0.005, "mean_absolute_difference_as_percent_of_the_mean_size": 14.1, "mean_absolute_difference_in_changes_between_members_as_percent_of_their_mean_size": null}, "optB88-vdW against rev-vdW-DF2": {"on_each_member's_sign": {"agree": 2, "disagree": 0}, "on_each_pair's_order": {"agree": 0, "disagree": 0, "too_close_to_tell": 1}, "mean_difference": 0.03, "mean_absolute_difference_as_percent_of_the_mean_size": 15.4, "mean_absolute_difference_in_changes_between_members_as_percent_of_their_mean_size": null}, "RPBE against rev-vdW-DF2": {"on_each_member's_sign": {"agree": 2, "disagree": 0}, "on_each_pair's_order": {"agree": 0, "disagree": 0, "too_close_to_tell": 1}, "mean_difference": -0.005, "mean_absolute_difference_as_percent_of_the_mean_size": 24.4, "mean_absolute_difference_in_changes_between_members_as_percent_of_their_mean_size": null}}}]}